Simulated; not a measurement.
{"formula": "WGeAs", "space_group": "C2/m", "property": "Bader charges", "method": {"name": "r²SCAN, with Bader's analysis of the density", "program": "our DFT code", "known_error": "In our tests on over 100 crystals, our DFT code's and VASP's mean charges of an element differed by 0.01 e in the median, and by about 0.3 e at most, in perchlorates, where our DFT code's match a calculation with all the electrons."}, "notes": ["A Bader charge is not an oxidation state: in a salt it's usually smaller, and in an alloy it also counts how the atoms share the space.", "Our own script averages the atoms' charges, and gives any maximum of the density on a bond between two like atoms of a non-metal or metalloid to those atoms.", "Electrons between the atoms, as in an electride, count as an atom's unless the density has a maximum there.", "The values leave out spin–orbit coupling."], "structure": {"cell": {"a": 9.225, "b": 3.304, "c": 7.683, "beta": 120.16}, "sites": [["W", "4i", 0.1542, 0, 0.2008], ["Ge", "4i", 0.3944, 0, 0.1], ["As", "4i", 0.1438, 0, 0.5348]], "relaxed_in": "r²SCAN", "starting_structure": "a calculated one from the Materials Project"}, "values": {"mean_charges_e": {"W": 0.62, "Ge": -0.28, "As": -0.34}, "mean_basin_volumes_Å3": {"W": 15.5, "Ge": 17.1, "As": 18.0}}, "ground_state": {"method": "r²SCAN", "program": "our DFT code", "energy_above_hull_meV_per_atom": 48, "magnetic_order": "none"}, "run_times": {"this_property": ["Our DFT code, r²SCAN single point with Bader charges (6 atoms, 972 k-points): 41 s on 4 vCPUs (AMD EPYC)."]}}